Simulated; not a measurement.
{"formula": "Ba2Pd3AgGa4", "space_group": "P-4m2", "property": "plasma frequency and Fermi velocity", "method": {"name": "r²SCAN", "program": "The DFT code and BoltzTraP2 26.3.1", "known_error": "In our tests on 28 metals, its plasma frequencies missed the measured ones by 13% in the median and were mostly too high, most of all in the magnets Fe and FeSn, at 1.7 and 2.6 times the measured."}, "notes": ["BoltzTraP2 interpolated the bands from 600 irreducible k-points. The sums over the Fermi surface are at 300 K, without spin–orbit coupling. The plasma frequency is Drude's, unscreened. All electrons are taken to have one mean free path λ, which isn't calculated. Correlations that make electrons heavier are left out."], "values": {"plasma_frequency_eV": 4.19, "rms_fermi_velocity_1e5_m_per_s": 5.14, "resistivity_times_mean_free_path_1e-16_ohm_m2": 15.4, "lowest_plasma_frequency_eV": 3.07, "highest_plasma_frequency_eV": 4.66, "resistivity_times_mean_free_path_along_best_axis_1e-16_ohm_m2": 12.2, "resistivity_times_mean_free_path_along_worst_axis_1e-16_ohm_m2": 31.8}, "structure": {"cell": {"a": 4.592, "c": 10.306}, "sites": [["Ba", "2g", 0, 0.5, 0.2494], ["Pd", "1a", 0, 0, 0], ["Pd", "2g", 0, 0.5, 0.6211], ["Ag", "1b", 0.5, 0.5, 0], ["Ga", "1c", 0.5, 0.5, 0.5], ["Ga", "1d", 0, 0, 0.5], ["Ga", "2g", 0, 0.5, 0.8783]], "relaxed_in": "r²SCAN", "starting_structure": "a calculated one from the Alexandria database"}, "ground_state": {"method": "r²SCAN", "program": "dft", "energy_above_hull_meV_per_atom": 53, "magnetic_order": "none"}, "notes_on_the_results": {"notes": ["The plasma frequency is 4.66 eV in the ab plane and 3.07 along c, with a root mean square of 4.19. On their own k-mesh, these sums have 0.55 states per eV and atom at the Fermi level.", "The resistivity times λ is 12.2 × 10⁻¹⁶ Ω m² in the ab plane and 31.8 along c, with a harmonic mean of 15.4."]}, "run_times": {"this_property": ["r²SCAN single point with band energies (10 atoms, 196 k-points, bands at 50 k-points): 37 s on 4 vCPUs (AMD EPYC).", "r²SCAN single point with band energies, 6 runs (10 atoms, 196 k-points): from 16 s (bands at 252 k-points) to 39 s (bands at 320 k-points) on 16 vCPUs (AMD EPYC), summing to 2.7 min.", "BoltzTraP2, band interpolation and Boltzmann transport, 4 runs (10 atoms, 10 bands): from 5 s (50 irreducible k-points) to 6 s (600 irreducible k-points) on 4 vCPUs (Intel Xeon), summing to 21 s.", "Together these used 48 vCPU-minutes."]}}